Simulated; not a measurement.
{"formula": "FeAsO4", "space_group": "I-4", "property": "magnetic ground state among collinear orders", "method": {"name": "r²SCAN+U (U = 2.5 eV on Fe)", "program": "dft", "known_error": "On oxides and halides with a U in our tests, it told rightly whether a magnet has a net moment or is an antiferromagnet in 158 of 184, missed measured ordered moments by 0.3 μB on average, and gave an order to 10 of 11 that really have none. Its competing phases and elements may have used any of our builds. Put on one zero, their energies agreed within 0.13 meV per atom in nine of ten, but about one magnetic run in fifty ended in another state."}, "notes": ["The moments are spins alone, and a site's is that within a sphere whose radius is about 0.4 of its atom's shortest bond.", "In our tests on oxides, the gap in r²SCAN with a U missed measured ones by 0.5 eV on average, and was about as often too wide as too narrow."], "caution": "Some of these results are doubtful; see the notes after them.", "values": {"magnetic_order": "antiferromagnetic", "kind_of_order_is_decided_in_this_method": true, "net_moment_μB_per_formula_unit": 0.0, "site_moments_μB": {"Fe": [3.84, -3.84], "O": [0.11, -0.11]}, "list_of_orders": [{"order": "the ground state's order (spins opposed in none of the Fe–Fe pairs at 5.23 Å and all at 5.38 Å)", "energy_meV_per_magnetic_atom": -10.6}, {"order": "spins opposed in all of the Fe–Fe pairs at 5.23 Å and half at 5.38 Å", "energy_meV_per_magnetic_atom": -9.1}, {"order": "spins opposed in half of the Fe–Fe pairs at 5.23 Å and half at 5.38 Å", "energy_meV_per_magnetic_atom": -7.2}, {"order": "parallel spins", "energy_meV_per_magnetic_atom": 0}]}, "structure": {"cell": {"a": 5.233, "c": 7.803}, "sites": [["Fe", "2a", 0, 0, 0], ["As", "2c", 0, 0.5, 0.25], ["O", "8g", 0.1341, 0.2696, 0.1294]], "relaxed_in": "r²SCAN+U (U = 2.5 eV on Fe)", "starting_structure": "a calculated one from the Alexandria database"}, "ground_state": {"method": "r²SCAN+U", "program": "dft", "energy_above_hull_meV_per_atom": 46}, "notes_on_the_results": {"notes": ["By their coarse meshes of k-points, the list's energies can be several meV off.", "The crystal lies 46 meV per atom above another structure of this formula, one from our own calculations in space group Pbcn.", "Another structure of this formula, a measured one (COD 1544550) in space group P2_1/c, lies 44 meV per atom below the crystal.", "Spins are parallel out to 5.23 Å, and opposed in all of the Fe–Fe pairs at 5.38 Å and in none at 7.40 Å. The spins form alternating (001) layers, 3.9 Å apart.", "This is the lowest state found from nine collinear starts. The list's distances and energies, per Fe, are from rougher runs with fewer k-points, on the structure relaxed from parallel spins. With the full k-points, and relaxed only where that promised a gain, this state lies 10.6 meV per Fe below parallel spins. Relaxing this order promised next to no gain, so its structure is the one to which the parallel start relaxed. The list leaves out the state without moments, which lies at +4177."]}}